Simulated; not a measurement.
{"formula": "Cu3Au2Al", "space_group": "Cmmm", "property": "relaxed structure and formation energy", "method": {"name": "r²SCAN", "program": "our DFT code", "known_error": "On alloys and other crystals with few anions or none in our tests, it missed measured formation enthalpies by 0.05 eV per atom and volumes by 1.5% on average. Its competing phases and elements may have used any of our builds. Put on one zero, their energies agreed within 0.13 meV per atom in nine of ten, but about one magnetic run in fifty ended in another state."}, "notes": ["A learned potential took the relaxation's first steps, and DFT finished it. No distortion of lower symmetry was looked for, except any that an order of spins or orbitals brings, so the crystal may be unstable against one.", "The values with spin–orbit coupling rest on a further run, with no atom moved. All the others leave it out. In our tests on six compounds, our DFT code and VASP differed by 0.01 eV per atom on average in the coupling's effect on the formation energy.", "The hull is built from a list of measured and predicted phases of these elements, in the same method. Most of those were relaxed by a learned potential and then loosely by DFT, which in a few left the potential's cell as it was.", "In our tests the cohesive energies of 22 transition metals missed by 0.4 eV per atom on average, and a compound carries its elements' errors in proportion.", "The states at the Fermi level are averaged over about 0.1 eV.", "A label such as Cu1 counts that element's sites, in the structure's order.", "The formation energy is relative to fcc Cu, fcc Au and fcc Al.", "Our list of phases has no other structure of this formula, so none was compared."], "values": {"formation_energy_eV_per_atom": -0.131, "energy_above_hull_meV_per_atom": 52, "cohesive_energy_eV_per_atom": 3.82, "band_gap_eV": 0.0, "states_at_fermi_level_per_eV_per_atom": 0.29, "unenhanced_sommerfeld_coefficient_mJ_per_K2_per_mol_of_atoms": 0.67, "density_g_per_cm3": 12.07, "volume_Å3_per_atom": 14.03, "magnetic_order": "none", "formation_energy_with_spin_orbit_eV_per_atom": -0.142, "band_gap_with_spin_orbit_eV": 0.0, "states_at_fermi_level_with_spin_orbit_per_eV_per_atom": 0.29, "dimensions_of_bonding": 3, "is_polar": false, "nearest_neighbours_Å": {"Cu–Al": 2.58, "Cu–Au": 2.65}, "neighbours": {"Cu1": "2 Al at 2.60 Å, 6 Au (2 at 2.65 and 4 at 2.67 Å) and 4 Cu at 2.90 Å [cuboctahedron]", "Cu2": "3 Al (1 at 2.58 and 2 at 2.59 Å), 5 Au at 2.66 to 2.80 Å and 4 Cu (2 at 2.70 and 2 at 2.90 Å)", "Au1": "8 Cu (4 at 2.67 and 4 at 2.80 Å) and 4 Au at 2.82 Å [cuboctahedron]", "Au2": "8 Cu (4 at 2.65 and 4 at 2.66 Å) and 4 Al at 2.78 Å [cuboctahedron]", "Au3": "8 Cu (4 at 2.67 and 4 at 2.73 Å) and 4 Au (2 at 2.82 and 2 at 2.84 Å) [cuboctahedron]", "Al": "8 Cu (2 at 2.58, 4 at 2.59 and 2 at 2.60 Å), 2 Au at 2.78 Å and 2 Al at 2.93 Å [cuboctahedron]"}, "lowest_mixture_of_other_formulas": [{"formula": "Cu2AuAl", "space_group": "Pmmn", "share_of_atoms": 0.5, "formation_energy_eV_per_atom": -0.245, "structure_is_by_analogy": true}, {"formula": "Cu3Au4Al", "space_group": "I4/mmm", "share_of_atoms": 0.333, "formation_energy_eV_per_atom": -0.16, "structure_is_from": "Alexandria"}, {"formula": "Cu3Au", "space_group": "Pm-3m", "share_of_atoms": 0.167, "formation_energy_eV_per_atom": -0.041, "structure_is_from": "the Materials Project"}], "energy_above_that_mixture_meV_per_atom": 52}, "structure": {"cell": {"a": 3.993, "b": 12.014, "c": 7.018}, "sites": [["Cu", "4k", 0, 0, 0.2526], ["Cu", "8n", 0, 0.3257, 0.2654], ["Au", "2b", 0.5, 0, 0], ["Au", "2c", 0.5, 0, 0.5], ["Au", "4i", 0, 0.166, 0], ["Al", "4j", 0, 0.1607, 0.5]], "relaxed_in": "r²SCAN", "before_relaxation": {"source": "a calculated one from the Alexandria database", "space_group": "C2/m", "cell": {"a": 4.012, "b": 11.913, "c": 7.31, "beta": 90.58}, "sites": [["Cu", "4i", 0.4983, 0, 0.2532], ["Cu", "8j", 0.0004, 0.1741, 0.7346], ["Au", "2a", 0, 0, 0], ["Au", "2c", 0, 0, 0.5], ["Au", "4g", 0, 0.3335, 0], ["Al", "4h", 0, 0.339, 0.5]]}}, "notes_on_the_results": {"notes": ["The crystal's relaxation began in space group C2/m with 12 atoms in the primitive cell, and ended within 0.03 Å of the higher symmetry of space group Cmmm.", "No lower state came from starting with parallel spins.", "Its electrons could fill whole bands, but these overlap the next by at least 1.98 eV."]}, "run_times": {"relaxation_and_ground_state": ["The learned potential PET-MAD, first guess at the structure, which DFT may not use (12 atoms): 11 s on 4 vCPUs (Intel Xeon).", "Our DFT code, r²SCAN single point, 4 runs (12 atoms): from 19 s (72 k-points, spin-polarised) to 54 s (225 k-points, spin-polarised, light settings) on 4 vCPUs (Intel Xeon), summing to 2.5 min.", "Our DFT code, r²SCAN single point (12 atoms, 540 k-points): 6 s on 16 vCPUs (AMD EPYC).", "Our DFT code, r²SCAN relaxation (12 atoms, 240 k-points, 11 steps): 20 s on 16 vCPUs (AMD EPYC).", "Our DFT code, r²SCAN single point with band energies (12 atoms, 300 k-points, bands at 244 k-points): 29 s on 16 vCPUs (Intel Xeon).", "Our DFT code, r²SCAN single point with density of states (12 atoms, 108 k-points, 864-point k-mesh for the density of states): 7 s on 16 vCPUs (AMD EPYC).", "Our DFT code, r²SCAN+SOC single point with density of states (12 atoms, 108 k-points, 864-point k-mesh for the density of states): 33 s on 16 vCPUs (AMD EPYC).", "Together these used 36 vCPU-minutes."]}}